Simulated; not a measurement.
{"formula": "Sr5Mg2Sb5F", "space_group": "Cmcm", "property": "relaxed structure and formation energy", "method": {"name": "r²SCAN+rVV10", "program": "dft"}, "notes": ["A learned potential took the relaxation's first steps, and DFT finished it. No distortion of lower symmetry was looked for, except any that an order of spins or orbitals brings, so the crystal may be unstable against one.", "The values with spin–orbit coupling rest on a further run, with no atom moved. All the others leave it out.", "The hull is built from a list of measured and predicted phases of these elements, in the same method. Most of those were relaxed by a learned potential and then loosely by DFT, which in a few left the potential's cell as it was.", "A label such as Sr1 counts that element's sites, in the structure's order.", "Our list of phases has no other structure of this formula, so none was compared."], "caution": "Some of these results are doubtful; see the notes after them.", "values": {"formation_energy_eV_per_atom": -1.473, "energy_above_hull_meV_per_atom": 0, "cohesive_energy_eV_per_atom": 3.64, "band_gap_eV": 0.0, "states_at_fermi_level_per_eV_per_atom": 0.04, "unenhanced_sommerfeld_coefficient_mJ_per_K2_per_mol_of_atoms": 0.1, "density_g_per_cm3": 4.73, "volume_Å3_per_atom": 30.13, "magnetic_order": "none", "formation_energy_with_spin_orbit_eV_per_atom": -1.473, "band_gap_with_spin_orbit_eV": 0.0, "states_at_fermi_level_with_spin_orbit_per_eV_per_atom": 0.06, "dimensions_of_bonding": 3, "is_polar": false, "nearest_neighbours_Å": {"Sr–F": 2.49, "Sb–Sb": 2.82, "Mg–Sb": 2.83, "Sr–Sb": 3.31}, "neighbours": {"Sr1": "6 Sb (4 at 3.31 and 2 at 3.34 Å) [octahedron]", "Sr2": "6 Sb (2 at 3.39 and 4 at 3.42 Å) and 4 Mg at 3.51 Å [2 more Sb at 4.10 Å]", "Sr3": "2 F at 2.68 Å (126° apart) and 6 Sb (2 at 3.63 and 4 at 3.65 Å) [1 more Sb at 4.33 Å]", "Sr4": "1 F at 2.49 Å and 5 Sb (2 at 3.33 and 3 at 3.40 Å)", "Mg": "4 Sb (2 at 2.83, 1 at 2.93 and 1 at 2.99 Å) and 2 Sr at 3.51 Å", "Sb1": "2 Mg at 2.93 Å (114° apart) and 6 Sr (2 at 3.39 and 4 at 3.40 Å)", "Sb2": "2 Mg at 2.83 Å (115° apart) and 5 Sr at 3.33 to 3.63 Å [1 more Sr at 4.10 Å]", "Sb3": "1 Sb at 2.82 Å, 1 Mg at 2.99 Å and 6 Sr (2 at 3.31, 2 at 3.42 and 2 at 3.65 Å)", "F": "4 Sr (2 at 2.49 and 2 at 2.68 Å)"}, "shortest_distances_of_other_pairs_Å": {"Sr–Sr": 3.79}, "lowest_mixture_of_other_formulas": [{"formula": "SrMg2Sb2", "space_group": "P-3m1", "share_of_atoms": 0.385, "formation_energy_eV_per_atom": -0.931, "structure_is_from": "the Materials Project"}, {"formula": "Sr5Sb4", "space_group": "Cmce", "share_of_atoms": 0.346, "formation_energy_eV_per_atom": -1.254, "structure_is_by_analogy": true}, {"formula": "SrSb", "space_group": "P-62m", "share_of_atoms": 0.154, "formation_energy_eV_per_atom": -1.161, "structure_is_by_analogy": true}, {"formula": "SrF2", "space_group": "Fm-3m", "share_of_atoms": 0.115, "formation_energy_eV_per_atom": -4.284, "structure_is_from": "the Materials Project"}], "energy_above_that_mixture_meV_per_atom": -7}, "structure": {"cell": {"a": 4.774, "b": 22.218, "c": 14.769}, "sites": [["Sr", "4a", 0, 0, 0], ["Sr", "4c", 0, 0.0968, 0.25], ["Sr", "4c", 0, 0.8997, 0.25], ["Sr", "8f", 0, 0.2724, 0.1218], ["Mg", "8f", 0, 0.3672, 0.5841], ["Sb", "4c", 0, 0.7049, 0.25], ["Sb", "8f", 0, 0.1499, 0.516], ["Sb", "8f", 0, 0.4935, 0.6545], ["F", "4c", 0, 0.3451, 0.25]], "relaxed_in": "r²SCAN+rVV10", "before_relaxation": {"source": "a guess, made by putting other elements into another crystal's structure, and relaxing or resizing it with learned potentials", "space_group": "Cmcm", "cell": {"a": 4.786, "b": 22.273, "c": 14.858}, "sites": [["Sr", "4a", 0, 0, 0], ["Sr", "4c", 0, 0.0956, 0.25], ["Sr", "4c", 0, 0.9006, 0.25], ["Sr", "8f", 0, 0.272, 0.1229], ["Mg", "8f", 0, 0.3682, 0.5833], ["Sb", "4c", 0, 0.7036, 0.25], ["Sb", "8f", 0, 0.1501, 0.5166], ["Sb", "8f", 0, 0.4936, 0.6538], ["F", "4c", 0, 0.3449, 0.25]]}}, "notes_on_the_results": {"notes": ["The states at the Fermi level are averaged over about 0.1 eV. Its bands overlap so little that this average may be what gives it most of them, so they and the Sommerfeld coefficient are only rough.", "The formation energy is relative to fcc Sr (ferromagnetic in r²SCAN+rVV10, unlike the real metal; the moments lower that metal by about 8 meV per Sr atom), hcp Mg, rhombohedral Sb and F₂ molecules.", "The relaxed crystal is itself among the listed phases, one built by analogy with a form of Sr₅Cd₂Sb₅F.", "No moments survive from a start with parallel spins.", "Any gap is under 0.05 eV, as the valence and conduction bands touch or nearly do.", "With spin–orbit coupling it has no gap, as the valence and conduction bands overlap by at least 0.02 eV. Without it there is none, as they overlap by at least 0.02 eV. The two overlaps come from different k-points, so a change in them needn't all be the coupling's.", "Its bands, in r²SCAN+rVV10, touch or overlap only slightly, and that functional can close a real gap."], "on_the_method": {"known_error": "On compounds with a large volume per atom in our tests, it missed measured formation enthalpies by 0.06 eV per atom and volumes by 1.7% on average. Its competing phases and elements may have used any of our builds. Put on one zero, their energies agreed within 0.13 meV per atom in nine of ten, but about one magnetic run in fifty ended in another state."}}, "run_times": {"relaxation_and_ground_state": ["The learned potential PET-MAD, first guess at the structure, which DFT may not use (26 atoms): 13 s on 4 vCPUs (AMD EPYC).", "r²SCAN+rVV10 single point (26 atoms, 10 k-points, spin-polarised): 43 s on 4 vCPUs (AMD EPYC).", "r²SCAN+rVV10 single point, 3 runs (26 atoms): from 18 s (81 k-points, light settings) to 29 s (144 k-points) on 16 vCPUs (AMD EPYC), summing to 71 s.", "r²SCAN+rVV10 relaxation (26 atoms, 81 k-points, 5 steps): 35 s on 16 vCPUs (AMD EPYC).", "r²SCAN+rVV10 single point with band energies, 3 runs (26 atoms, 81 k-points): from 19 s (bands at 17 k-points) to 53 s (bands at 86 k-points) on 16 vCPUs (AMD EPYC), summing to 96 s.", "r²SCAN+rVV10 single point with density of states (26 atoms, 24 k-points, 192-point k-mesh for the density of states): 43 s on 16 vCPUs (AMD EPYC).", "r²SCAN+rVV10+SOC single point with density of states (26 atoms, 24 k-points, 192-point k-mesh for the density of states): 15 min on 16 vCPUs (AMD EPYC).", "r²SCAN+rVV10+SOC single point with band energies (26 atoms, 24 k-points, bands at 13 k-points): 56 s on 16 vCPUs (AMD EPYC).", "Together these used 5.5 vCPU-hours."]}}